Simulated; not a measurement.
{"formula": "Na3AgS2", "space_group": "Ibam", "property": "electronic permittivity and Born charges", "method": {"name": "HSE06 perturbation theory, with the ions held, on the structure from r²SCAN", "program": "dft", "known_error": "In our tests of HSE06 on 19 crystals without moments, the electronic permittivity was typically 2% from the measured one, and at worst 35% too low."}, "notes": ["The indices and the reflectance, at normal incidence, hold well below the gap and above the vibrations, and the polarisability is by Clausius and Mossotti's relation. A single permittivity is a mean over directions, and the single index and the reflectance follow from the mean electronic permittivity. The principal indices are listed lowest first, and the birefringence is their spread.", "Tensors have x along a and y in the plane of a and b, and a Born tensor is that of the atom at its site's listed position, with a row for each direction of the field. An element's sites are numbered in the structure's order.", "The structure's stability wasn't tested in HSE06.", "The remaining notes are on the crystal's structure and ground state.", "r²SCAN puts Cu's and Ag's filled d levels too high, so such a compound's gap is typically 0.6 to 1.1 eV too narrow, and can close."], "caution": "Some of these results are doubtful; see the notes after them.", "structure": {"cell": {"a": 6.4, "b": 12.566, "c": 6.876}, "sites": [["Na", "4a", 0, 0, 0.25], ["Na", "8g", 0, 0.2665, 0.25], ["Ag", "4d", 0.5, 0, 0], ["S", "8j", 0.2302, 0.1313, 0]], "relaxed_in": "r²SCAN", "starting_structure": "a measured one from the Crystallography Open Database"}, "values": {"electronic_permittivity": 3.67, "refractive_index": 1.92, "principal_refractive_indices": [1.899, 1.924, 1.925], "birefringence": 0.025, "reflectance_below_the_gap": 0.099, "electronic_polarisability_Å3_per_formula_unit": 15.5, "electronic_permittivity_tensor": [[3.7, 0, 0], [0, 3.7, 0], [0, 0, 3.61]], "born_charges_e": [{"site": "Na1", "mean": 1.0, "tensor": [[1.18, 0, 0], [0, 0.79, 0], [0, 0, 1.03]]}, {"site": "Na2", "mean": 1.05, "tensor": [[0.94, 0, -0.16], [0, 1.19, 0], [0, 0, 1.03]]}, {"site": "Ag", "mean": 0.49, "tensor": [[0.61, -0.58, 0], [-0.6, 0.5, 0], [0, 0, 0.37]]}, {"site": "S", "mean": -1.8, "tensor": [[-1.84, 0.24, 0], [0.22, -1.83, 0], [0, 0, -1.73]]}]}, "ground_state": {"method": "r²SCAN", "program": "dft", "energy_above_hull_meV_per_atom": 0, "magnetic_order": "none"}, "notes_on_the_results": {"notes": ["Those differ slightly, which adds to the error of any difference between the runs, and can by itself fail a check.", "The field's k-mesh was a little too coarse. So HSE06's response is corrected by two thirds of the change that r²SCAN shows from that mesh to a converged one, since HSE06's electronic permittivity changed by about that share in our tests. Uncorrected, the mean electronic permittivity is 3.63.", "The remaining notes are on the crystal's structure and ground state.", "Learned potentials relaxed some other structures of this formula and put them higher, and DFT didn't calculate them, so one may still be lower."]}, "run_times": {"this_property": ["HSE06 single point (12 atoms, 16 k-points): 7 s on 16 vCPUs (AMD EPYC).", "HSE06 DFPT permittivity and Born charges with their ground state (12 atoms, 16 k-points): 16 min on 16 vCPUs (Intel Xeon).", "r²SCAN DFPT permittivity and Born charges with their ground state (12 atoms, 16 k-points): 2.5 min on 4 vCPUs (Intel Xeon).", "r²SCAN DFPT permittivity and Born charges with their ground state (12 atoms, 72 k-points, further k-points of its own for the field's response): 13 s on 16 vCPUs (AMD EPYC).", "Together these used 4.5 vCPU-hours."]}}